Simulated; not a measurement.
{"formula": "Ca11Al14O32", "space_group": "C2", "property": "Bader charges", "method": {"name": "r²SCAN, with Bader's analysis of the density", "program": "our DFT code", "known_error": "In our tests on over 100 crystals, our DFT code's and VASP's mean charges of an element differed by 0.01 e in the median, and by about 0.3 e at most, in perchlorates, where our DFT code's match a calculation with all the electrons."}, "notes": ["Sites are numbered by element in the order of the structure's list, and are given only where an element's atoms differ by 0.05 e or more.", "A Bader charge is not an oxidation state: in a salt it's usually smaller, and in an alloy it also counts how the atoms share the space.", "Our own script averages the atoms' charges, and gives any maximum of the density on a bond between two like atoms of a non-metal or metalloid to those atoms.", "The remaining notes are on the crystal's structure and ground state.", "The gap in r²SCAN is typically 20 to 30% too narrow, by our tests."], "values": {"mean_charges_e": {"Ca": 1.62, "Al": 2.56, "O": -1.67}, "charges_of_unlike_sites_e": {"O1": -1.69, "O2": -1.7, "O3": -1.69, "O4": -1.69, "O5": -1.64, "O6": -1.63, "O7": -1.69, "O8": -1.69, "O9": -1.69, "O10": -1.69, "O11": -1.64, "O12": -1.69, "O13": -1.69, "O14": -1.69, "O15": -1.69, "O16": -1.61}, "mean_basin_volumes_Å3": {"Ca": 13.1, "Al": 3.6, "O": 19.2}}, "structure": {"cell": {"a": 16.972, "b": 11.986, "c": 11.945, "beta": 134.74}, "sites": [["Ca", "2a", 0, 0, 0], ["Ca", "2a", 0, 0.4742, 0], ["Ca", "2b", 0, 0.7275, 0.5], ["Ca", "4c", 0.1124, 0.8637, 0.8609], ["Ca", "4c", 0.1338, 0.3558, 0.3882], ["Ca", "4c", 0.2477, 0.1111, 0.6321], ["Ca", "4c", 0.2499, 0.6098, 0.8871], ["Al", "2a", 0, 0.7359, 0], ["Al", "2b", 0, 0.9886, 0.5], ["Al", "4c", 0.017, 0.5936, 0.2498], ["Al", "4c", 0.0176, 0.1269, 0.2868], ["Al", "4c", 0.1255, 0.3592, 0.8735], ["Al", "4c", 0.2263, 0.8772, 0.2124], ["Al", "4c", 0.2325, 0.8434, 0.7496], ["Al", "4c", 0.2492, 0.6098, 0.6251], ["O", "4c", 0.0325, 0.2602, 0.7382], ["O", "4c", 0.0434, 0.4652, 0.8492], ["O", "4c", 0.0556, 0.6449, 0.1548], ["O", "4c", 0.0622, 0.0582, 0.4525], ["O", "4c", 0.0644, 0.6787, 0.748], ["O", "4c", 0.0683, 0.0458, 0.8844], ["O", "4c", 0.0948, 0.8274, 0.034], ["O", "4c", 0.1008, 0.8968, 0.6555], ["O", "4c", 0.1475, 0.5534, 0.436], ["O", "4c", 0.1497, 0.1633, 0.3613], ["O", "4c", 0.1805, 0.4235, 0.2456], ["O", "4c", 0.1918, 0.0145, 0.2232], ["O", "4c", 0.1926, 0.7106, 0.6571], ["O", "4c", 0.2148, 0.4128, 0.8607], ["O", "4c", 0.2174, 0.3052, 0.0659], ["O", "4c", 0.2189, 0.2957, 0.6302]], "relaxed_in": "r²SCAN", "starting_structure": "a calculated one from the Materials Project"}, "ground_state": {"method": "r²SCAN", "program": "our DFT code", "energy_above_hull_meV_per_atom": 14, "magnetic_order": "none"}, "notes_on_the_results": {"notes": ["The basins leave out 6% of the cell, where the density is under 0.001 electrons per bohr³."]}, "run_times": {"this_property": ["Our DFT code, r²SCAN single point with Bader charges (57 atoms, 60 k-points): 53 s on 16 vCPUs (AMD EPYC)."]}}